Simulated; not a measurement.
{"formula": "Eu3In2O7", "space_group": "Cmc2_1", "property": "plasma frequency and Fermi velocity", "method": {"name": "r²SCAN", "program": "The DFT code and BoltzTraP2 26.3.1", "known_error": "In our tests on 28 metals, its plasma frequencies missed the measured ones by 13% in the median and were mostly too high, most of all in the magnets Fe and FeSn, at 1.7 and 2.6 times the measured."}, "notes": ["BoltzTraP2 interpolated the bands from 302 irreducible k-points. The sums over the Fermi surface are at 300 K, without spin–orbit coupling. The plasma frequency is Drude's, unscreened. All electrons are taken to have one mean free path λ, which isn't calculated. Correlations that make electrons heavier are left out.", "r²SCAN puts europium's filled 4f states too high, so the real crystal may be a semiconductor, with no Fermi surface.", "These are the figures of the magnetic order that is given, and can change much with that order.", "The remaining notes are on the crystal's structure and ground state.", "r²SCAN can make the volume of a compound of divalent Eu 5% too small. It also binds trivalent Eu too weakly, by about 0.6 eV for each Eu atom beyond its usual error, in our test against measurement.", "r²SCAN can choose the wrong magnetic order in a metal."], "caution": "The crystal's structure or ground state is in some doubt; see the notes after the results.", "structure": {"cell": {"a": 20.1, "b": 5.731, "c": 5.941}, "sites": [["Eu", "4a", 0, 0.2301, 0], ["Eu", "8b", 0.1893, 0.2405, 0.1201], ["In", "8b", 0.0997, 0.2574, 0.5595], ["O", "4a", 0, 0.3766, 0.6155], ["O", "8b", 0.0785, 0.0576, 0.2513], ["O", "8b", 0.1282, 0.4476, 0.8568], ["O", "8b", 0.2057, 0.144, 0.5123]], "relaxed_in": "r²SCAN", "starting_structure": "a guess, made by putting other elements into another crystal's structure, and relaxing or resizing it with learned potentials"}, "values": {"plasma_frequency_eV": 0.28, "rms_fermi_velocity_1e5_m_per_s": 0.18, "resistivity_times_mean_free_path_1e-16_ohm_m2": 131, "lowest_plasma_frequency_eV": 0.21, "highest_plasma_frequency_eV": 0.36, "resistivity_times_mean_free_path_along_best_axis_1e-16_ohm_m2": 89.3, "resistivity_times_mean_free_path_along_worst_axis_1e-16_ohm_m2": 204, "spin_polarisation_of_current_percent": 100}, "ground_state": {"method": "r²SCAN", "program": "dft", "energy_above_hull_meV_per_atom": 0, "magnetic_order": "ferromagnetic", "kind_of_order_is_decided_in_this_method": false}, "notes_on_the_results": {"notes": ["The plasma frequency is 0.36 eV along c, 0.26 along a and 0.21 along b, with a root mean square of 0.28.", "The resistivity times λ is 89.3 × 10⁻¹⁶ Ω m² along c, 148 along a and 204 along b, with a harmonic mean of 131.", "The mean plasma frequency is 0.28 eV for the majority spin and 0.00 eV for the minority spin, which add in squares. In these sums the two spins have 1.29 and 0.00 states per eV and atom. With one relaxation time, the current's spin polarisation is 100%, in favour of the majority spin.", "The remaining notes are on the crystal's structure and ground state.", "Its Eu has a moment of about 6 μB, which marks it as trivalent, or nearly so. The real trivalent ion has no moment in its ground state, since its orbital moment, which is left out here, cancels its spin. r²SCAN also puts its one empty majority-spin 4f level at or just above the Fermi level, which closes any real gap or makes it far too narrow.", "The magnetic order is undecided, since the lowest states are too close to rank with confidence.", "The ground state's Fermi level lies less than 0.1 eV above a gap of about 0.4 eV, with 2 electrons between them for every 24 atoms. r²SCAN puts europium's filled 4f states too high, which often closes a gap, and then makes its magnetic order unreliable. In that functional the crystal's electrons nearly fill whole bands, so the real one may well be a semiconductor."]}, "run_times": {"this_property": ["r²SCAN single point with band energies, 8 runs (24 atoms, 280 k-points, spin-polarised): from 78 s (bands at 151 k-points) to 4.8 min (bands at 160 k-points) on 16 vCPUs, summing to 27 min.", "BoltzTraP2, band interpolation and Boltzmann transport, 3 runs (24 atoms, 10 bands): from 3 s (132 irreducible k-points) to 4 s (302 irreducible k-points) on 4 vCPUs (AMD EPYC), summing to 11 s.", "Together these used 7.2 vCPU-hours."]}}